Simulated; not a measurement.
{"formula": "Rb2Mg2O3", "space_group": "P2_1/c", "property": "effective masses", "method": {"name": "r²SCAN without spin–orbit coupling or phonons, as the bare bands' conductivity masses, averaged over each edge's carriers at 300 K", "program": "The DFT code and BoltzTraP2 26.3.1", "known_error": "We have no test on bands as narrow as its holes', whose masses depend strongly on the functional, and whose real carriers often hop as small polarons, while in our tests the electrons' masses of 12 semiconductors were 8% off HSE06's."}, "notes": ["A carrier's mass is the harmonic mean over directions.", "The distance to the next band is the least at one k-point, among the states within 0.1 eV of the edge.", "Coordinates of k are in the reciprocal axes of the conventional cell.", "The remaining notes are on the crystal's structure and ground state.", "The gap in r²SCAN is typically 20 to 30% too narrow, by our tests."], "caution": "Some of these results are doubtful; see the notes after them.", "values": {"electron_mass_mₑ": 0.37, "electron_masses_by_direction_mₑ": {"at 8° from [10−1]": 0.34, "along b": 0.35, "at 2° from [101]": 0.41}, "electron_density_of_states_mass_mₑ": 0.36, "effective_density_of_conduction_states_at_300_K_per_cm3": 5.5e+18, "conduction_bottom_at": "Γ", "distance_to_the_next_conduction_band_eV": 2.41, "hole_mass_mₑ": 9.9, "hole_masses_by_direction_mₑ": {"at 8° from [101]": 5.5, "at 15° from [10−1]": 16, "along b": 17}, "hole_density_of_states_mass_mₑ": 19, "effective_density_of_valence_states_at_300_K_per_cm3": 2.1e+21, "valence_top_at": "zone-boundary point k = (0.5, 0, 0)", "distance_to_the_next_valence_band_eV": 0.0}, "structure": {"cell": {"a": 5.943, "b": 6.223, "c": 6.619, "beta": 113.26}, "sites": [["Rb", "4e", 0.1815, 0.1195, 0.4209], ["Mg", "4e", 0.3381, 0.6046, 0.5783], ["O", "2a", 0, 0, 0], ["O", "4e", 0.4161, 0.6496, 0.3053]], "relaxed_in": "r²SCAN", "starting_structure": "a calculated one from the Alexandria database"}, "ground_state": {"method": "r²SCAN", "program": "dft", "energy_above_hull_meV_per_atom": 66, "magnetic_order": "none"}, "notes_on_the_results": {"notes": ["HSE06 puts the valence top near k = (0.26, 0.01, −0.43), so the holes' masses may differ from these.", "The remaining notes are on the crystal's structure and ground state.", "Learned potentials relaxed some other structures of this formula and put them higher, and DFT didn't calculate them, so one may still be lower."]}, "run_times": {"this_property": ["r²SCAN single point with band energies, 5 runs (14 atoms, 40 k-points): from 9 s (bands at 77 k-points) to 33 s (bands at 320 k-points) on 16 vCPUs (Intel Xeon), summing to 1.8 min.", "BoltzTraP2, band interpolation and Boltzmann transport (14 atoms, 6 bands, 590 irreducible k-points): 9 s on 4 vCPUs (AMD EPYC).", "Together these used 30 vCPU-minutes."]}}